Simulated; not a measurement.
{"formula": "La2Pd4SnGe3", "space_group": "P-4m2", "property": "optical response and colour of a metal", "method": {"name": "r²SCAN", "program": "dft", "known_error": "In our tests on 21 metals, its reflectance near 633 nm missed the measured one by 4 percentage points in the median, but by 19 to 28 in copper, TiN and AuAl₂, and in an earlier test by 38 in VN."}, "notes": ["The spectrum is that of independent particles, without local fields or spin–orbit coupling. The free electrons' damping isn't calculated, but taken as 0.1 eV. The transitions between bands are smeared by 0.1 eV, and their lifetimes, which would smooth peaks and dips, are left out.", "A reflectance is a flat surface's at normal incidence, and the colour is that of its mirror reflection in daylight. They and ε are means over polarisations. The film is free-standing and has that mean ε, and the sunlight is AM1.5G. The sphere is far smaller than the wavelength, and a value for a range is a mean over photon energy. The dip is the lowest clear local minimum from 390 to 750 nm, and its place is only rough.", "r²SCAN misplaces the f levels of La, so the transitions from or to them are unreliable.", "The lowest plasmon is taken as the first energy at which ε₁ rises through zero with an ε₂ under 2, or under 5 if that zero is sharp. The strongest peak of energy loss can lie far higher. Over 8 eV ε₁ often grazes zero, so the plasmon can be many eV wide, and another zero could have counted. Its energy hasn't been tested against measurement."], "values": {"unscreened_plasma_energy_of_free_electrons_eV": 4.66, "least_unscreened_plasma_energy_over_polarisations_eV": 3.44, "polarisation_of_plasmon_and_onset": "across c", "lowest_plasmon_eV": 12.72, "interband_onset_eV": null, "reflectance_percent": {"450 nm": 36, "550 nm": 51, "633 nm": 53, "650 nm": 55}, "permittivity_at_633_nm": {"ε1": -4.0, "ε2": 13}, "dip_in_reflectance": {"wavelength_nm": 430, "reflectance_percent": 33}, "interband_ε2": {"0.5 eV": 57, "0.75 eV": 36, "1 eV": 26, "1.25 eV": 21, "1.5 eV": 16, "2 eV": 13, "3 eV": 7.9, "5 eV": 8.3}, "plasmonic_quality_−ε1/ε2_at_633_nm": 0.31, "colour_CIELAB": {"L*": 76, "a*": -3, "b*": 14, "C*": 14}, "sunlight_absorbed_by_an_opaque_piece_percent": 41, "daylight_through_a_10_nm_film_percent": 38, "width_of_hyperbolic_range_eV": 0.0, "absorption_of_a_small_sphere_in_water_um2_per_um3": {"400 to 700 nm": 24, "700 to 1350 nm": 6.6}, "mean_interband_ε2_from_800_to_2500_nm": 29}, "structure": {"cell": {"a": 4.401, "c": 10.464}, "sites": [["La", "2g", 0, 0.5, 0.2412], ["Pd", "1a", 0, 0, 0], ["Pd", "1b", 0.5, 0.5, 0], ["Pd", "2g", 0, 0.5, 0.6405], ["Sn", "1c", 0.5, 0.5, 0.5], ["Ge", "1d", 0, 0, 0.5], ["Ge", "2g", 0, 0.5, 0.8773]], "relaxed_in": "r²SCAN", "starting_structure": "a calculated one from the Alexandria database"}, "ground_state": {"method": "r²SCAN", "program": "dft", "energy_above_hull_meV_per_atom": 15, "magnetic_order": "none"}, "notes_on_the_results": {"notes": ["The free electrons' plasma energy is 4.66 eV (5.2 across c and 3.4 along c). The plasmon is given for light polarised across c, where the crystal conducts best. That polarisation's ε₁ first rises through zero at 2.82 eV, but with an ε₂ of 6.4 that is too damped to count as a plasmon. The lowest zero that is sharp, or has little loss, is the plasmon at 12.72 eV.", "Up to 8 eV, the mean ε₂ of the transitions between bands has a local peak of 9.8 at 3.8 eV. For light polarised across c, the ε₂ of the transitions between bands is already over 1 at 0.3 eV, the lowest energy that is looked at, so no onset is given. A clear window, in which it stays under 1 just above the plasmon, is looked for only where the plasmon lies under 5 eV.", "At 633 nm, by axis, ε is −4.8 + 15i across c and −2.5 + 7.8i along c. Depending on the polarisation, it reflects 56% across c and 46% along c, a contrast of 10 points.", "Between 0.5 and 5 eV, a small sphere of it in water absorbs with its most prominent peak at 2.70 eV, where its cross-section for each volume is 34 μm² per μm³ and ε is −1.8 + 6.7i for the polarisation that absorbs most. By 5 eV that cross-section has risen further, to 54. The sphere's plasmon needs ε₁ near −3.5 and a small ε₂.", "From 4.95 eV to 5.69 eV, ε₁ is negative for one polarisation and positive for another, and that is the widest of several such stretches. But to count as hyperbolic it has to be larger in size than ε₂ in both, and no such range is 0.05 eV wide. Within that stretch it comes nearest at 5.44 eV, where ε is 0.81 + 7.2i across c and −2.5 + 8.2i along c."]}, "run_times": {"this_property": ["r²SCAN single point with independent-particle optics (10 atoms, 294 k-points, 147-point k-mesh for the optics, 181 bands, k·p interpolation between the k-points): 1.7 min on 4 vCPUs (AMD EPYC)."]}}